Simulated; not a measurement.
{"formula": "Ba3Al10TiO20", "space_group": "C2/m", "property": "relaxed structure and formation energy", "method": {"name": "r²SCAN", "program": "dft", "known_error": "On oxides and halides in our tests, it missed measured formation enthalpies by 0.07 eV per atom and volumes by 1% on average. Its competing phases and elements may have used any of our builds. Put on one zero, their energies agreed within 0.13 meV per atom in nine of ten, but about one magnetic run in fifty ended in another state."}, "notes": ["A learned potential took the relaxation's first steps, and DFT finished it. No distortion of lower symmetry was looked for, except any that an order of spins or orbitals brings, so the crystal may be unstable against one.", "The hull is built from a list of measured and predicted phases of these elements, in the same method. Most of those were relaxed by a learned potential and then loosely by DFT, which in a few left the potential's cell as it was.", "In our tests the cohesive energies of 22 transition metals missed by 0.4 eV per atom on average, and a compound carries its elements' errors in proportion.", "A label such as Ba1 counts that element's sites, in the structure's order.", "The formation energy is relative to bcc Ba, fcc Al, ω-Ti (lower in r²SCAN than its usual form) and O₂ molecules.", "Our list of phases has no other structure of this formula, so none was compared.", "The relaxed crystal is itself among the listed phases, one from the Materials Project.", "In a wide-gap oxide of Ti, V, Nb, Ta, Mo or W, the gap in r²SCAN is typically 0 to 15% below the measured edge of absorption, by our tests."], "values": {"formation_energy_eV_per_atom": -3.329, "energy_above_hull_meV_per_atom": 9, "cohesive_energy_eV_per_atom": 6.37, "band_gap_eV": 3.76, "gap_is_direct": false, "least_direct_gap_eV": 3.89, "density_g_per_cm3": 4.14, "volume_Å3_per_atom": 12.39, "magnetic_order": "none", "dimensions_of_bonding": 3, "is_polar": false, "nearest_neighbours_Å": {"Al–O": 1.74, "Ti–O": 1.9, "Ba–O": 2.56}, "neighbours": {"Ba1": "8 O (2 at 2.67, 4 at 2.76 and 2 at 3.24 Å) [4 more O at 3.62 Å]", "Ba2": "9 O at 2.56 to 3.18 Å [1 more O at 3.40 Å]", "Al1": "6 O (2 at 1.91, 2 at 1.92 and 2 at 1.99 Å) [AlO₆ octahedron, angles 78 to 100°]", "Al2 and Al3": "4 O at 1.74 to 1.81 Å [AlO₄ tetrahedron, angles 104 to 117°]", "Ti": "6 O (2 at 1.90 and 4 at 1.97 Å) [TiO₆ octahedron, angles 82 to 98°]", "O1 and O6": "2 Al at 1.74 to 1.75 Å (130 to 147° apart) and 2 Ba (1 at 2.67 to 2.81 and 1 at 3.18 to 3.24 Å)", "O2": "1 Ti at 1.90 Å, 2 Al at 1.99 Å and 1 Ba at 2.56 Å", "O3": "2 Al at 1.77 and 1.91 Å, 1 Ti at 1.97 Å and 1 Ba at 2.99 Å", "O4": "3 Al (1 at 1.80, 1 at 1.81 and 1 at 1.92 Å)", "O5": "2 Al at 1.75 Å (122° apart) and 2 Ba at 2.76 Å"}, "shortest_distances_of_other_pairs_Å": {"Al–Ti": 2.94, "Al–Al": 2.94, "Ba–Al": 3.43}, "lowest_mixture_of_other_formulas": [{"formula": "Ba7Al64O103", "space_group": "P-62m", "share_of_atoms": 0.476, "formation_energy_eV_per_atom": -3.324, "structure_is_from": "the Materials Project"}, {"formula": "Ba2Al6O11", "space_group": "Pnnm", "share_of_atoms": 0.377, "formation_energy_eV_per_atom": -3.328, "structure_is_by_analogy": true}, {"formula": "BaTiO3", "space_group": "R3m", "share_of_atoms": 0.147, "formation_energy_eV_per_atom": -3.408, "structure_is_from": "the Materials Project"}], "energy_above_that_mixture_meV_per_atom": 9}, "structure": {"cell": {"a": 15.604, "b": 11.39, "c": 4.982, "beta": 107.88}, "sites": [["Ba", "2a", 0, 0, 0], ["Ba", "4i", 0.2785, 0, 0.2514], ["Al", "4h", 0, 0.3637, 0.5], ["Al", "8j", 0.1366, 0.2863, 0.1637], ["Al", "8j", 0.1466, 0.1396, 0.6589], ["Ti", "2b", 0, 0.5, 0], ["O", "4i", 0.1061, 0, 0.5339], ["O", "4i", 0.4372, 0, 0.6066], ["O", "8j", 0.071, 0.3769, 0.8875], ["O", "8j", 0.0849, 0.2552, 0.4328], ["O", "8j", 0.1387, 0.1509, 0.0015], ["O", "8j", 0.2392, 0.3563, 0.3111]], "relaxed_in": "r²SCAN", "before_relaxation": {"source": "a calculated one from the Materials Project", "space_group": "C2/m", "cell": {"a": 15.801, "b": 11.496, "c": 5.028, "beta": 107.9}, "sites": [["Ba", "2a", 0, 0, 0], ["Ba", "4i", 0.2783, 0, 0.2502], ["Al", "4h", 0, 0.3638, 0.5], ["Al", "8j", 0.1366, 0.287, 0.1625], ["Al", "8j", 0.147, 0.1397, 0.6593], ["Ti", "2b", 0, 0.5, 0], ["O", "4i", 0.1068, 0, 0.533], ["O", "4i", 0.4374, 0, 0.6072], ["O", "8j", 0.0706, 0.3769, 0.8866], ["O", "8j", 0.086, 0.256, 0.434], ["O", "8j", 0.1384, 0.1516, 0.0009], ["O", "8j", 0.2388, 0.3572, 0.3056]]}}, "notes_on_the_results": {"notes": ["Through its 8 O, Ba1 shares edges with 4 Ba and 4 Al, and corners with 8 Al. Through its 9 O, Ba2 shares edges with 3 Ba, 6 Al and 1 Ti, and corners with 6 Al and 1 Ti. Through its 6 O, Al1 shares edges with 2 Ba, 1 Al and 2 Ti, and corners with 6 Al (Al–O–Al 120 to 139°). Through its 4 O, Al2 shares an edge with 1 Ba, and corners with 3 Ba, 5 Al (Al–O–Al 109 to 147°) and 1 Ti. Through its 4 O, Al3 shares edges with 2 Ba, and corners with 2 Ba and 5 Al (Al–O–Al 109 to 147°). Through its 6 O, Ti shares edges with 2 Ba and 4 Al, and corners with 2 Ba and 4 Al.", "No moments survive from a start with parallel spins.", "The band gap is indirect, from the zone-boundary point k = (1, 0, 0) to the zone-boundary point k = (1, 0, −0.5). The least direct gap lies at the zone-boundary point k = (1, 0, −0.5). Here k is in the reciprocal axes of the conventional cell."]}, "run_times": {"relaxation_and_ground_state": ["The learned potential PET-MAD, first guess at the structure, which DFT may not use (34 atoms): 16 s on 4 vCPUs (AMD EPYC).", "r²SCAN single point (34 atoms, 24 k-points, spin-polarised): 44 s on 4 vCPUs (Intel Xeon Platinum 8488C).", "r²SCAN single point (34 atoms, 96 k-points): 8 s on 16 vCPUs (AMD EPYC).", "r²SCAN relaxation (34 atoms, 24 k-points, 6 steps): 18 s on 4 vCPUs (AMD EPYC 9R45).", "r²SCAN single point with band energies, 2 runs (34 atoms, 24 k-points): 8 s (bands at 30 k-points) and 15 s (bands at 76 k-points) on 16 vCPUs (AMD EPYC).", "r²SCAN single point with band energies (34 atoms, 24 k-points, bands at 46 k-points): 67 s on 4 vCPUs (Intel Xeon Platinum 8259CL).", "Together these used 18 vCPU-minutes."]}}